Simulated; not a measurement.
{"formula": "Ba3Pt2Sn3", "space_group": "Cmcm", "property": "electric field gradients and quadrupole couplings", "method": {"name": "r²SCAN", "program": "dft", "known_error": "These runs use's own PAW data, which differ from the ground state's."}, "notes": ["The gradients are for atoms at rest. Vzz is the tensor's principal value of largest size. A coupling is the size of eQVzz/h, for the isotope's tabulated quadrupole moment Q (Stone, IAEA, INDC(NDS)-0833, 2021). A site's number counts its element's sites in the structure's order.", "Spin–orbit coupling is left out, which can move the gradients at and beside Pt and Sn. In our tests it moved some heavy elements' by next to nothing, and Bi's in Bi₂Se₃ by over half.", "At Ba1, Ba2, Sn1 and Sn2, a coarser mesh of k-points may change the gradient by up to a quarter, or by 0.04 × 10²¹ V/m² where it is small.", "We haven't compared a gradient at Pt with measurement, so the known error doesn't cover it."], "values": {"sites": {"Ba1": {"Vzz_1e21_V_per_m2": 3.52, "asymmetry": 0.41, "isotope": "137Ba", "quadrupole_coupling_size_MHz": 20.1, "highest_NQR_line_MHz": 10.3}, "Ba2": {"Vzz_1e21_V_per_m2": 10.6, "asymmetry": 0.4, "isotope": "137Ba", "quadrupole_coupling_size_MHz": 60.3, "highest_NQR_line_MHz": 30.9}, "Pt": {"Vzz_1e21_V_per_m2": 22.2, "asymmetry": 0.42, "Vzz_axis": "at 58° to its shortest bond (to Sn)"}, "Sn1": {"Vzz_1e21_V_per_m2": -3.76, "asymmetry": 0.59}, "Sn2": {"Vzz_1e21_V_per_m2": -7.92, "asymmetry": 0.55}}}, "structure": {"cell": {"a": 4.702, "b": 12.256, "c": 17.08}, "sites": [["Ba", "4c", 0, 0.1546, 0.25], ["Ba", "8f", 0, 0.4517, 0.1068], ["Pt", "8f", 0, 0.2546, 0.6092], ["Sn", "4c", 0, 0.8545, 0.25], ["Sn", "8f", 0, 0.1763, 0.0406]], "relaxed_in": "r²SCAN", "starting_structure": "a calculated one from the Alexandria database"}, "ground_state": {"method": "r²SCAN", "program": "dft", "energy_above_hull_meV_per_atom": 91, "magnetic_order": "none"}, "notes_on_the_results": {"notes": ["By Löwdin's projections in the DFT code, Pt's d orbitals hold 9.09 electrons, and dxy + dx²−y² − (dxz + dyz)/2 − dz² is −0.11, with z along the axis of Vzz. These counts move charge from anions to cations, so they compare only between sites with like neighbours, and to about 0.03 electron. A positive imbalance makes Vzz more positive, but uneven p orbitals, which aren't counted, often outweigh it.", "The gradient at Pt is what is left of large parts that cancel."]}, "run_times": {"this_property": ["r²SCAN single point with electric field gradients (16 atoms, 480 k-points): 2.6 min on 4 vCPUs (Intel Xeon).", "r²SCAN single point with electric field gradients on a coarser k-mesh as a check (16 atoms, 192 k-points): 1.9 min on 4 vCPUs (Intel Xeon).", "r²SCAN single point (16 atoms, 192 k-points): 52 s on 16 vCPUs (AMD EPYC).", "Together these used 32 vCPU-minutes."]}}